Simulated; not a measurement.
{"formula": "Cs4TlPb3F12", "space_group": "Im-3m", "property": "optical response and colour of a metal", "method": {"name": "r²SCAN", "program": "dft", "known_error": "In our tests on 21 metals, its reflectance near 633 nm missed the measured one by 4 percentage points in the median, but by 19 to 28 in copper, TiN and AuAl₂, and in an earlier test by 38 in VN."}, "notes": ["The spectrum is that of independent particles, without local fields or spin–orbit coupling. The free electrons' damping isn't calculated, but taken as 0.1 eV. The transitions between bands are smeared by 0.1 eV, and their lifetimes, which would smooth peaks and dips, are left out.", "A reflectance is a flat surface's at normal incidence, and the colour is that of its mirror reflection in daylight. They and ε are means over polarisations. The film is free-standing and has that mean ε, and the sunlight is AM1.5G. The sphere is far smaller than the wavelength, and a value for a range is a mean over photon energy. The dip is the lowest clear local minimum from 390 to 750 nm, and its place is only rough.", "The lowest plasmon is taken as the first energy at which ε₁ rises through zero with an ε₂ under 2, or under 5 if that zero is sharp. The strongest peak of energy loss can lie far higher."], "caution": "The crystal's structure or ground state is in some doubt; see the notes after the results.", "values": {"unscreened_plasma_energy_of_free_electrons_eV": 1.52, "lowest_plasmon_eV": 0.78, "interband_onset_eV": 1.07, "width_of_clear_window_above_plasmon_eV": 0.29, "reflectance_percent": {"450 nm": 6, "550 nm": 5, "633 nm": 3, "650 nm": 3}, "permittivity_at_633_nm": {"ε1": 2.0, "ε2": 0.15}, "dip_in_reflectance": {"wavelength_nm": 730, "reflectance_percent": 1}, "interband_ε2": {"0.5 eV": 0.0, "0.75 eV": 0.0, "1 eV": 0.16, "1.25 eV": 2.6, "1.5 eV": 0.96, "2 eV": 0.11, "3 eV": 0.05, "5 eV": 3.4}, "colour_CIELAB": {"L*": 25, "a*": -4, "b*": -6, "C*": 7}, "sunlight_absorbed_by_an_opaque_piece_percent": 90, "daylight_through_a_10_nm_film_percent": 98, "absorption_of_a_small_sphere_in_water_um2_per_um3": {"400 to 700 nm": 0.94, "700 to 1350 nm": 6.2}, "mean_interband_ε2_from_800_to_2500_nm": 0.86}, "structure": {"cell": {"a": 9.607}, "sites": [["Cs", "8c", 0.25, 0.25, 0.25], ["Tl", "2a", 0, 0, 0], ["Pb", "6b", 0, 0.5, 0.5], ["F", "12d", 0.25, 0, 0.5], ["F", "12e", 0.2514, 0, 0]], "relaxed_in": "r²SCAN", "starting_structure": "a calculated one from the Alexandria database"}, "ground_state": {"method": "r²SCAN", "program": "dft", "energy_above_hull_meV_per_atom": 43, "magnetic_order": "none"}, "notes_on_the_results": {"notes": ["With the transitions between bands, the lowest plasmon lies at 0.78 eV, where the mean ε₁ rises through zero and ε₂, with the free electrons' part, is 0.49.", "Up to 8 eV, the mean ε₂ of the transitions between bands has local peaks of 2.7 at 1.2 eV, 3.7 at 5.1 eV and 2.0 at 6.0 eV. It first reaches 1 at 1.07 eV. It stays under 1 from the plasmon up to 1.07 eV, which is a clear window of 0.29 eV.", "Between 0.5 and 5 eV, a small sphere of it in water absorbs with its most prominent peak at 0.57 eV, where its cross-section for each volume is 49 μm² per μm³ and ε is −3.3 + 1.2i. The sphere's plasmon needs ε₁ near −3.5 and a small ε₂.", "The remaining notes are on the crystal's structure and ground state.", "The ground state's Fermi level lies about 0.6 eV above a gap of about 0.3 eV, with 1 electron between them for every 20 atoms, and about 0.7 eV below a gap of about 2.5 eV, with 1 hole between them for every 20 atoms.", "In our runs, under 1% of the halogen-rich crystals that began from a measured structure were metals without moments. So the real crystal may distort, split its valences or take moments, and have a gap, though HSE06 seldom opened one in such a metal's own structure."]}, "run_times": {"this_property": ["r²SCAN single point with independent-particle optics (20 atoms, 6×6×6 k-mesh, 213 bands, k·p interpolation between the k-points): 2.4 min on 4 vCPUs (Intel Xeon)."]}}